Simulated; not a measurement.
{"formula": "Y2ScZr", "space_group": "P4mm", "property": "a calculation that gave no result", "of": {"calculation": "the spins' linear response", "settings": {"transition": "Néel", "functional": "r2SCAN"}}, "method": {"name": "the spins' linear response, for the crystal as relaxed in r²SCAN", "program": "dft"}, "caution": "The crystal's structure or ground state is in some doubt; see the notes after the results.", "structure": {"cell": {"a": 3.397, "c": 9.819}, "sites": [["Y", "1a", 0, 0, 0], ["Y", "1b", 0.5, 0.5, 0.2841], ["Sc", "1a", 0, 0, 0.5442], ["Zr", "1b", 0.5, 0.5, 0.7571]], "relaxed_in": "r²SCAN", "starting_structure": "a calculated one from the Alexandria database"}, "ground_state": {"method": "r²SCAN", "program": "dft", "energy_above_hull_meV_per_atom": 124, "magnetic_order": "antiferromagnetic"}, "notes_on_the_results": {"notes": ["The calculation in r²SCAN gave no ordering temperature. The response couldn't be completed, as happens where a moment dies on the finer mesh or the state is unstable, so there are no values.", "The remaining notes are on the crystal's structure and ground state.", "DFT often gives a metal weak moments that the real one lacks, so this one's may not be real.", "In its magnetic order, a distortion strains the crystal by up to 0.2%, which is averaged out in the structure that is given."]}, "run_times": {"this_calculation": ["r²SCAN single point (8 atoms, 64 k-points, spin-polarised, light settings): 38 s on 4 vCPUs (Intel Xeon).", "r²SCAN single point with exchange couplings, stopped by an error (8 atoms, 480 k-points, spin-polarised): 3.0 min on 16 vCPUs (Intel Xeon).", "Together these used 51 vCPU-minutes."]}}